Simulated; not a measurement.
{"material": "amorphous Nb₁O₁.₈₂N₀.₄₅ on GaN", "family": "amorphous insulators on GaN and silicon carbide", "design": {"channel": "GaN", "host": "Nb", "guest": null, "share": 0.2, "nitrogen": 0.2}, "what": "one cell of amorphous Nb₁O₁.₈₂N₀.₄₅", "formula": "Nb31N15O55", "method": "Quenched from the melt with the learned potential PET-MAD, which also gave the vibrations, and relaxed with its cell in r²SCAN (our DFT code). The gap with vibrations is from one snapshot, so its difference from the gap at rest is noisy. A gap is at Γ. It passes over one filled level for every 20 anions, and up to as many empty ones that are spread over fewer than ten atoms. Our DFT code is version 0.2.0, and VASP is version 6.6.1, in our patched build r10. PET-MAD gives forces in two ways, as the gradient of its energy and by a quicker direct prediction, which needn't agree with it. This cell was quenched with the gradient, and the glasses in the method's own check against measurements with the direct forces. The optical permittivity is from r²SCAN in VASP.", "check_against_measurements": {"summary": "Barriers for holes were compared with 18 photoemission values from three groups, mostly of simple oxides on GaN. A change of insulator within one group's values was 0.63 eV off, against 1.03 eV for predicting no change, but among the metal oxides alone it was hardly better than predicting no change. Barriers for electrons failed the same check (1.6 eV off, no better than no change), and oxynitrides, the interface's own dipole and the other properties are unchecked.", "properties": {"barrier for holes": {"bar": "missed, with an error in a change of 0.63 eV, where 0.5 was allowed and predicting no change gives 1.03", "least_change_taken_as_resolved": "0.65 eV"}}, "failed": {"barrier for electrons": "an error in a change of 1.63 eV, against a bar of 0.50 and 1.60 for predicting no change"}}, "known_limit": "Against 12 measured cases on GaN and SiC, ten of this method's conduction edges were within about 0.8 eV, as often high as low. MgO's was about 3 eV too low, and that of an oxide of Al and Ti 1.5 eV too high. So a change in the barrier for electrons between insulators was no better than predicting none.", "caveats": ["By our own rule, a cell is partly crystallised if its cations' strongest Bragg peak is over half a perfect crystal's. Glassy ones have 0.15 to 0.4 of it, and some lie between.", "The hybrid's gaps of these glasses can miss those of real films by about 2 eV either way. Silica's is 9.9 eV against a measured 8.9 (Afanas'ev and Stesmans, 2000), and MgO's barriers on GaN are 2.3 eV for holes and 0.1 for electrons, against a measured 1.2 and 2.8 (Supardan and colleagues, 2019)."], "quench_ps": 13.8, "partly_crystallised": false, "density_g_cm3": 4.142, "optical_permittivity_zz": 5.197, "gap_ev": {"r2scan": 2.808, "hse06": 3.644, "dielectric_dependent_pbe0": 3.938, "dielectric_dependent_pbe0_with_vibrations": 3.817}, "cations": {"Nb": {"anions_around": 5.29, "median_bond_angstrom": 1.956}}, "largest_force_left_ev_angstrom": 0.038, "structure_from_learned_potential": {"lattice_angstrom": [[11.722, 0.0, 0.0], [0.0, 11.722, 0.0], [0.0, 0.0, 11.722]], "sites_fractional": [["O", 0.9089, 0.5001, 0.568], ["Nb", 0.222, 0.5357, 0.6965], ["Nb", 0.0183, 0.876, 0.7011], ["O", 0.8618, 0.5864, 0.1656], ["Nb", 0.1193, 0.0308, 0.41], ["N", 0.1543, 0.5103, 0.55], ["O", 0.8093, 0.5552, 0.8529], ["Nb", 0.8722, 0.9258, 0.0348], ["O", 0.3246, 0.9524, 0.8022], ["O", 0.696, 0.547, 0.0354], ["Nb", 0.0294, 0.1742, 0.6941], ["N", 0.4407, 0.849, 0.6222], ["O", 0.9682, 0.631, 0.9696], ["O", 0.6316, 0.1961, 0.0834], ["O", 0.4506, 0.0409, 0.0943], ["Nb", 0.4458, 0.6708, 0.3406], ["O", 0.4229, 0.2134, 0.7184], ["O", 0.3062, 0.4034, 0.7403], ["Nb", 0.0161, 0.4006, 0.5502], ["O", 0.3819, 0.7225, 0.1901], ["N", 0.6504, 0.7149, 0.719], ["Nb", 0.1817, 0.2765, 0.2815], ["N", 0.9989, 0.0331, 0.1074], ["O", 0.9167, 0.2537, 0.5565], ["N", 0.5399, 0.5632, 0.2579], ["O", 0.2639, 0.9501, 0.4552], ["O", 0.2366, 0.355, 0.9481], ["O", 0.3291, 0.6481, 0.6717], ["O", 0.8373, 0.3535, 0.9823], ["O", 0.0831, 0.0985, 0.5582], ["Nb", 0.7859, 0.7069, 0.8068], ["Nb", 0.4754, 0.2004, 0.1044], ["Nb", 0.559, 0.1495, 0.756], ["N", 0.0608, 0.1533, 0.3148], ["O", 0.4713, 0.3667, 0.0889], ["O", 0.1992, 0.784, 0.069], ["O", 0.1932, 0.9694, 0.2464], ["Nb", 0.8015, 0.2154, 0.9033], ["O", 0.7953, 0.8178, 0.9271], ["Nb", 0.4241, 0.2217, 0.3874], ["O", 0.4699, 0.0903, 0.4702], ["O", 0.3468, 0.2272, 0.2326], ["N", 0.1628, 0.8371, 0.6456], ["O", 0.6484, 0.2436, 0.8466], ["Nb", 0.3535, 0.7044, 0.0361], ["Nb", 0.1626, 0.5326, 0.3797], ["N", 0.6762, 0.4035, 0.5962], ["O", 0.3994, 0.1849, 0.9416], ["Nb", 0.5626, 0.4989, 0.1152], ["Nb", 0.9293, 0.0666, 0.2517], ["O", 0.8225, 0.0645, 0.9563], ["Nb", 0.1398, 0.9403, 0.1057], ["O", 0.9091, 0.9225, 0.5804], ["O", 0.5428, 0.1857, 0.27], ["Nb", 0.1053, 0.704, 0.9463], ["O", 0.1772, 0.1788, 0.7846], ["O", 0.0711, 0.3375, 0.6906], ["Nb", 0.1642, 0.429, 0.0783], ["O", 0.4804, 0.3625, 0.4319], ["O", 0.267, 0.2162, 0.4234], ["N", 0.2111, 0.4414, 0.2404], ["N", 0.0313, 0.6112, 0.3495], ["N", 0.8849, 0.2104, 0.7753], ["Nb", 0.4168, 0.9327, 0.4802], ["Nb", 0.7489, 0.2643, 0.5567], ["O", 0.0151, 0.0234, 0.7639], ["O", 0.8454, 0.2024, 0.2074], ["Nb", 0.8717, 0.619, 0.3172], ["O", 0.435, 0.8403, 0.9869], ["Nb", 0.8283, 0.9067, 0.4447], ["Nb", 0.2965, 0.2679, 0.8307], ["O", 0.4628, 0.591, 0.0161], ["Nb", 0.5788, 0.7499, 0.5816], ["Nb", 0.3986, 0.9895, 0.9467], ["Nb", 0.8546, 0.5138, 0.0087], ["O", 0.6854, 0.393, 0.1917], ["O", 0.2996, 0.6261, 0.3895], ["N", 0.7044, 0.2886, 0.4073], ["O", 0.1232, 0.5899, 0.8065], ["Nb", 0.6988, 0.2504, 0.2426], ["O", 0.2194, 0.5806, 0.0277], ["N", 0.4871, 0.823, 0.3881], ["Nb", 0.6224, 0.4638, 0.4585], ["N", 0.5458, 0.6111, 0.492], ["N", 0.991, 0.9481, 0.3689], ["O", 0.1478, 0.2632, 0.1289], ["O", 0.69, 0.8507, 0.5176], ["Nb", 0.2999, 0.812, 0.7251], ["O", 0.7603, 0.5271, 0.3891], ["O", 0.0774, 0.372, 0.3937], ["O", 0.5367, 0.0213, 0.8448], ["O", 0.6575, 0.1428, 0.6276], ["O", 0.2765, 0.7352, 0.8731], ["O", 0.0136, 0.4484, 0.0645], ["O", 0.0037, 0.828, 0.06], ["O", 0.0617, 0.8229, 0.8531], ["O", 0.831, 0.7688, 0.3514], ["O", 0.9067, 0.747, 0.7142], ["O", 0.7902, 0.043, 0.3776], ["O", 0.8047, 0.9408, 0.1698], ["O", 0.2417, 0.0072, 0.0028]]}, "structure_after_r2scan": {"lattice_angstrom": [[11.476, -0.144, 0.122], [-0.144, 11.816, -0.175], [0.122, -0.175, 11.744]], "sites_fractional": [["O", 0.8755, 0.4319, 0.5691], ["Nb", 0.2099, 0.5151, 0.7023], ["Nb", 0.0193, 0.8732, 0.6866], ["O", 0.8632, 0.5852, 0.171], ["Nb", 0.1221, 0.0347, 0.4089], ["N", 0.1312, 0.5019, 0.5556], ["O", 0.8123, 0.5586, 0.8565], ["Nb", 0.873, 0.9343, 0.0259], ["O", 0.3194, 0.9328, 0.8099], ["O", 0.6967, 0.5574, 0.0412], ["Nb", 0.0313, 0.1644, 0.7064], ["N", 0.426, 0.8447, 0.622], ["O", 0.9735, 0.6404, 0.9793], ["O", 0.6428, 0.2099, 0.0772], ["O", 0.4673, 0.0442, 0.0817], ["Nb", 0.4331, 0.6781, 0.3365], ["O", 0.4254, 0.2145, 0.7126], ["O", 0.3137, 0.3998, 0.7422], ["Nb", 0.0174, 0.3684, 0.5483], ["O", 0.3761, 0.7246, 0.1944], ["N", 0.6453, 0.7129, 0.723], ["Nb", 0.1824, 0.2714, 0.2705], ["N", 0.0003, 0.0388, 0.1044], ["O", 0.9231, 0.224, 0.5777], ["N", 0.5325, 0.5655, 0.2664], ["O", 0.2663, 0.9488, 0.4367], ["O", 0.2533, 0.3603, 0.9567], ["O", 0.3025, 0.6407, 0.6721], ["O", 0.8305, 0.3612, 0.9952], ["O", 0.0919, 0.0853, 0.5639], ["Nb", 0.7841, 0.7057, 0.8062], ["Nb", 0.4831, 0.2028, 0.0971], ["Nb", 0.5655, 0.1599, 0.7512], ["N", 0.0572, 0.154, 0.3171], ["O", 0.4736, 0.3687, 0.089], ["O", 0.2065, 0.7969, 0.0671], ["O", 0.1971, 0.9875, 0.2351], ["Nb", 0.7967, 0.22, 0.9225], ["O", 0.7942, 0.8188, 0.923], ["Nb", 0.4238, 0.2141, 0.3834], ["O", 0.4722, 0.0909, 0.4694], ["O", 0.3501, 0.2232, 0.2256], ["N", 0.1636, 0.8443, 0.6148], ["O", 0.6538, 0.2533, 0.8482], ["Nb", 0.3621, 0.7072, 0.0312], ["Nb", 0.1515, 0.5296, 0.3887], ["N", 0.6433, 0.4148, 0.5978], ["O", 0.4166, 0.1885, 0.9336], ["Nb", 0.5648, 0.5002, 0.1229], ["Nb", 0.928, 0.0627, 0.2534], ["O", 0.8073, 0.0661, 0.9645], ["Nb", 0.1492, 0.9549, 0.0933], ["O", 0.9062, 0.9217, 0.5786], ["O", 0.5492, 0.1864, 0.2656], ["Nb", 0.1153, 0.711, 0.9459], ["O", 0.1803, 0.1769, 0.7995], ["O", 0.0929, 0.3243, 0.6833], ["Nb", 0.1676, 0.4361, 0.0814], ["O", 0.4683, 0.36, 0.4268], ["O", 0.2626, 0.201, 0.4145], ["N", 0.2079, 0.4392, 0.2443], ["N", 0.0187, 0.6072, 0.3632], ["N", 0.9012, 0.2126, 0.8035], ["Nb", 0.4155, 0.9329, 0.4813], ["Nb", 0.7547, 0.2998, 0.5623], ["O", 0.0157, 0.0108, 0.7711], ["O", 0.8453, 0.1992, 0.2086], ["Nb", 0.8613, 0.6221, 0.3224], ["O", 0.4464, 0.8424, 0.9837], ["Nb", 0.8203, 0.9097, 0.4445], ["Nb", 0.3045, 0.2692, 0.8347], ["O", 0.468, 0.5927, 0.0249], ["Nb", 0.5687, 0.7529, 0.5897], ["Nb", 0.4118, 0.9871, 0.9348], ["Nb", 0.857, 0.5211, 0.0116], ["O", 0.6884, 0.4024, 0.199], ["O", 0.2866, 0.6268, 0.3973], ["N", 0.7174, 0.2989, 0.4108], ["O", 0.1194, 0.5671, 0.819], ["Nb", 0.704, 0.2607, 0.249], ["O", 0.2157, 0.589, 0.0392], ["N", 0.4873, 0.8277, 0.3868], ["Nb", 0.6003, 0.4748, 0.4621], ["N", 0.5281, 0.6187, 0.498], ["N", 0.9894, 0.9495, 0.3657], ["O", 0.1425, 0.2636, 0.1228], ["O", 0.6807, 0.8563, 0.5245], ["Nb", 0.2772, 0.8019, 0.719], ["O", 0.7505, 0.5378, 0.4038], ["O", 0.0736, 0.3605, 0.3931], ["O", 0.5414, 0.0226, 0.8254], ["O", 0.6703, 0.1642, 0.6282], ["O", 0.2904, 0.7146, 0.8802], ["O", 0.0154, 0.4522, 0.0624], ["O", 0.0196, 0.8489, 0.0115], ["O", 0.1082, 0.7991, 0.8145], ["O", 0.824, 0.7731, 0.352], ["O", 0.9096, 0.7437, 0.7113], ["O", 0.7835, 0.039, 0.3733], ["O", 0.8105, 0.9291, 0.1654], ["O", 0.2551, 0.0267, 0.9973]]}, "run_times": ["r²SCAN and HSE06 on the channel's crystal in our DFT code (4 atoms): 11 s on 16 vCPUs (Intel Xeon).", "melt and quench of the insulator on the channel with PET-MAD, 10 runs (284 atoms): 994 to 1,661 s each on 16 vCPUs (AMD EPYC, Intel Xeon).", "r²SCAN relaxation of the stack in our DFT code, 10 runs (374 atoms): 409 to 1,223 s each on 16 vCPUs (AMD EPYC, Intel Xeon).", "melt, quench and vibrations of the glass with PET-MAD, on its energy's gradient, 6 runs (101 atoms): 2,544 to 3,145 s each on 4 vCPUs (AMD EPYC).", "r²SCAN relaxation of the glass in our DFT code, 6 runs (101 atoms): 248 to 1,677 s each on 16 vCPUs (AMD EPYC, Intel Xeon).", "levels of the glass in our DFT code, once with HSE06 and twice with dielectric-dependent PBE0, 6 runs (101 atoms): 246 to 485 s each on 16 vCPUs (AMD EPYC, Intel Xeon)."]}